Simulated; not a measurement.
{"formula": "Ba3Cr2O8", "space_group": "C2", "property": "a calculation that gave no result", "of": {"calculation": "a slab", "settings": {"faces": 3, "most_electrons": 3000, "hybrid_electrons": 1200, "states": true, "thickness": 12, "hybrid": true}, "face": "(1 1 0)", "cut": "2 of 2"}, "method": {"name": "a slab, for the crystal as relaxed in r²SCAN+U (U = 1 eV on Cr)", "program": "dft"}, "notes": ["The remaining notes are on the crystal's structure and ground state.", "r²SCAN+U can choose the wrong magnetic order, or give one to a crystal that really has none.", "With a U, an order of the d orbitals can distort a crystal far more than it really does."], "structure": {"cell": {"a": 9.951, "b": 5.753, "c": 7.852, "beta": 114.84}, "sites": [["Ba", "2a", 0, 0, 0], ["Ba", "4c", 0.2057, 0.9774, 0.6177], ["Cr", "4c", 0.0932, 0.4773, 0.7795], ["O", "4c", 0.0115, 0.7212, 0.2986], ["O", "4c", 0.0169, 0.2391, 0.3078], ["O", "4c", 0.1706, 0.4458, 0.0142], ["O", "4c", 0.2263, 0.4838, 0.6964]], "relaxed_in": "r²SCAN+U (U = 1 eV on Cr)", "starting_structure": "a measured one from the Crystallography Open Database"}, "ground_state": {"method": "r²SCAN+U", "program": "dft", "energy_above_hull_meV_per_atom": 0, "magnetic_order": "ferromagnetic"}, "notes_on_the_results": {"notes": ["The slab of (1 1 0) gave no values. A run needed more time or memory than it was given.", "The remaining notes are on the crystal's structure and ground state.", "The crystal's relaxation began in space group R-3m with 13 atoms in the primitive cell, and didn't keep that symmetry.", "In our tests on oxides of tetravalent or pentavalent Cr, so narrow a gap in r²SCAN with a U was typically a quarter of HSE06's. So it may be several times too narrow, though the only one that we could set against measurement was too wide."]}, "run_times": {"this_calculation": ["The learned potential PET-OMat, first guess at the structure, which DFT may not use (13 atoms): 11 s on 4 vCPUs (AMD EPYC).", "The learned potential PET-OMat, screening and relaxations of candidate slabs, 3 runs (at most 96 atoms): from 2.6 min (1 face) to 5.1 min (12 faces) on 16 vCPUs (AMD EPYC), summing to 10 min.", "r²SCAN+U relaxation in a fixed cell, 16 runs (spin-polarised): from 46 s (13 atoms, 140 k-points, 6 steps) to 17 min (78 atoms, 21 k-points, cell with vacuum, 8 steps) on 16 vCPUs (AMD EPYC), summing to 99 min.", "r²SCAN+U single point, 18 runs (spin-polarised): from 15 s (13 atoms, 5×5×5 k-mesh) to 27 min (130 atoms, 12 k-points, cell with vacuum) on 16 vCPUs, summing to 70 min.", "r²SCAN+U single point, 5 runs (spin-polarised, cell with vacuum): from 5.8 min to 14 min (both of those: 65 atoms, 70 k-points) on 32 vCPUs (AMD EPYC), summing to 46 min.", "r²SCAN+U single point with band energies (39 atoms, 25 k-points, bands at 38 k-points, spin-polarised, cell with vacuum): 3.5 min on 16 vCPUs (AMD EPYC).", "r²SCAN+U single point with band energies, 2 runs (13 atoms, bands at 1 k-point, spin-polarised): 20 s (45 k-points) and 39 s (100 k-points) on 4 vCPUs (AMD EPYC).", "r²SCAN+U single point with band energies, 2 runs (65 atoms, 70 k-points, bands at 29 k-points, spin-polarised, cell with vacuum): 7.0 to 7.2 min each on 32 vCPUs (AMD EPYC).", "HSE06 single point with band energies (13 atoms, 45 k-points, bands at 3 k-points, spin-polarised): 68 s on 16 vCPUs (AMD EPYC).", "HSE06 single point, 3 runs (spin-polarised, cell with vacuum): from 34 min (26 atoms, 9 k-points) to 2.2 h (39 atoms, 12 k-points) on 16 vCPUs (AMD EPYC), summing to 4.6 h.", "r²SCAN+U single point, unfinished (130 atoms, 35 k-points, spin-polarised, cell with vacuum): 18 min on 32 vCPUs (AMD EPYC).", "r²SCAN+U single point, with its SCF unconverged, 2 runs (130 atoms, 12 k-points, spin-polarised, cell with vacuum): 72 min to 2.4 h each on 32 vCPUs (AMD EPYC).", "r²SCAN+U single point, out of memory (130 atoms, 12 k-points, spin-polarised, cell with vacuum): 20 s on 32 vCPUs (AMD EPYC).", "Together these used 281 vCPU-hours."]}}